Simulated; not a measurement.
{"formula": "Hf3GaC2", "space_group": "P6_3/mmc", "property": "shifts of the vibrations at Γ with pressure", "method": {"name": "harmonic modes at Γ, from force constants by perturbation theory in r²SCAN, in cells with 2% less and more volume, with the shape and atoms relaxed", "program": "The DFT code, with our own scripts for the modes and their slopes", "known_error": "In our only test on a metal, Sb, the slope was nearly twice the measured one, while in 14 insulators without moments, half of 62 measured slopes, all under 10 cm⁻¹ per GPa, were met within 0.4."}, "notes": ["A Grüneisen parameter is −d ln ν/d ln V, and a slope is that times the frequency over the bulk modulus, both at zero pressure and 0 K.", "Under 50 cm⁻¹ neither a Grüneisen parameter nor a slope counts as a value, since a small error in the forces can change them much.", "In our tests, two codes' Grüneisen parameters differed by up to 0.15 for lines above 170 cm⁻¹, and mostly by up to 0.4 for those from 90 to 150, and none under 90 was compared. For a line near 90 cm⁻¹ that pressure softens fast, they were −5.9 and −4.4.", "In our tests on 20 non-magnetic metals in r²SCAN, 1.5 times the k-points along each axis changed the highest line's Grüneisen parameter by 3% or less in 18, and by 10 and 14% in the other two.", "The k-points can move a metal's low modes far: in our tests a denser mesh raised one by half in one metal, and made a large imaginary one real in another.", "The values leave out spin–orbit coupling."], "caution": "Some of these results are doubtful; see the notes after them.", "structure": {"cell": {"a": 3.291, "c": 19.188}, "sites": [["Hf", "2a", 0, 0, 0], ["Hf", "4f", "1/3", "2/3", 0.1334], ["Ga", "2b", 0, 0, 0.25], ["C", "4f", "1/3", "2/3", 0.5722]], "relaxed_in": "r²SCAN", "starting_structure": "a calculated one from the Alexandria database"}, "values": {"highest_mode_slope_cm-1_per_GPa": 3.9, "highest_mode_gruneisen_parameter": 1.07, "least_gruneisen_parameter_of_modes_from_50_cm-1": 0.9, "modes": [{"frequency_cm-1": 44, "symmetry": "E2u", "allowed_in": "neither Raman nor infrared", "gruneisen_parameter": null, "slope_cm-1_per_GPa": null, "kinetic_energy_and_motion": "Hf 96%"}, {"frequency_cm-1": 66, "symmetry": "B2u", "allowed_in": "neither Raman nor infrared", "gruneisen_parameter": 2.3, "slope_cm-1_per_GPa": 0.9, "kinetic_energy_and_motion": "Hf 97%"}, {"frequency_cm-1": 76, "symmetry": "E2g", "allowed_in": "Raman", "gruneisen_parameter": 1.3, "slope_cm-1_per_GPa": 0.6, "kinetic_energy_and_motion": "Hf 59%, Ga 40%"}, {"frequency_cm-1": 97, "symmetry": "E1g", "allowed_in": "Raman", "gruneisen_parameter": 1.5, "slope_cm-1_per_GPa": 0.9, "kinetic_energy_and_motion": "Hf 98%"}, {"frequency_cm-1": 107, "symmetry": "E1u", "allowed_in": "infrared", "gruneisen_parameter": 2.5, "slope_cm-1_per_GPa": 1.6, "kinetic_energy_and_motion": "Ga 85%"}, {"frequency_cm-1": 114, "symmetry": "B1g", "allowed_in": "neither Raman nor infrared", "gruneisen_parameter": 0.9, "slope_cm-1_per_GPa": 0.6, "kinetic_energy_and_motion": "Hf 72%, Ga 27%"}, {"frequency_cm-1": 116, "symmetry": "E2g", "allowed_in": "Raman", "gruneisen_parameter": 2.5, "slope_cm-1_per_GPa": 1.7, "kinetic_energy_and_motion": "Ga 60%, Hf 39%"}, {"frequency_cm-1": 140, "symmetry": "E2u", "allowed_in": "neither Raman nor infrared", "gruneisen_parameter": 1.3, "slope_cm-1_per_GPa": 1.1, "kinetic_energy_and_motion": "Hf 100%"}, {"frequency_cm-1": 141, "symmetry": "E1u", "allowed_in": "infrared", "gruneisen_parameter": 1.4, "slope_cm-1_per_GPa": 1.1, "kinetic_energy_and_motion": "Hf 96%"}, {"frequency_cm-1": 146, "symmetry": "A1g", "allowed_in": "Raman", "gruneisen_parameter": 1.4, "slope_cm-1_per_GPa": 1.2, "kinetic_energy_and_motion": "Hf 99%"}, {"frequency_cm-1": 180, "symmetry": "A2u", "allowed_in": "infrared", "gruneisen_parameter": 1.77, "slope_cm-1_per_GPa": 1.9, "kinetic_energy_and_motion": "Hf 52%, Ga 48%"}, {"frequency_cm-1": 210, "symmetry": "B2u", "allowed_in": "neither Raman nor infrared", "gruneisen_parameter": 1.29, "slope_cm-1_per_GPa": 1.6, "kinetic_energy_and_motion": "Hf 100%"}, {"frequency_cm-1": 221, "symmetry": "B1g", "allowed_in": "neither Raman nor infrared", "gruneisen_parameter": 2.18, "slope_cm-1_per_GPa": 2.8, "kinetic_energy_and_motion": "Ga 73%, Hf 27%"}, {"frequency_cm-1": 236, "symmetry": "A2u", "allowed_in": "infrared", "gruneisen_parameter": 1.78, "slope_cm-1_per_GPa": 2.5, "kinetic_energy_and_motion": "Hf 59%, Ga 41%"}, {"frequency_cm-1": 484, "symmetry": "A2u", "allowed_in": "infrared", "gruneisen_parameter": 1.18, "slope_cm-1_per_GPa": 3.4, "kinetic_energy_and_motion": "C 96%; stretches Hf–C"}, {"frequency_cm-1": 503, "symmetry": "B2u", "allowed_in": "neither Raman nor infrared", "gruneisen_parameter": 1.2, "slope_cm-1_per_GPa": 3.6, "kinetic_energy_and_motion": "C 96%; stretches Hf–C"}, {"frequency_cm-1": 566, "symmetry": "E1u", "allowed_in": "infrared", "gruneisen_parameter": 1.06, "slope_cm-1_per_GPa": 3.5, "kinetic_energy_and_motion": "C 96%; stretches Hf–C"}, {"frequency_cm-1": 566, "symmetry": "E2u", "allowed_in": "neither Raman nor infrared", "gruneisen_parameter": 1.05, "slope_cm-1_per_GPa": 3.5, "kinetic_energy_and_motion": "C 96%; stretches Hf–C"}, {"frequency_cm-1": 581, "symmetry": "E2g", "allowed_in": "Raman", "gruneisen_parameter": 1.05, "slope_cm-1_per_GPa": 3.6, "kinetic_energy_and_motion": "C 98%; stretches Hf–C"}, {"frequency_cm-1": 582, "symmetry": "E1g", "allowed_in": "Raman", "gruneisen_parameter": 1.05, "slope_cm-1_per_GPa": 3.6, "kinetic_energy_and_motion": "C 98%; stretches Hf–C"}, {"frequency_cm-1": 620, "symmetry": "B1g", "allowed_in": "neither Raman nor infrared", "gruneisen_parameter": 1.03, "slope_cm-1_per_GPa": 3.8, "kinetic_energy_and_motion": "C 99%; stretches Hf–C"}, {"frequency_cm-1": 625, "symmetry": "A1g", "allowed_in": "Raman", "gruneisen_parameter": 1.07, "slope_cm-1_per_GPa": 3.9, "kinetic_energy_and_motion": "C 99%; stretches Hf–C"}], "bulk_modulus_GPa": 169, "percent_change_of_axes_for_1_percent_of_volume": {"a": 0.3, "c": 0.39}}, "ground_state": {"method": "r²SCAN", "program": "dft", "energy_above_hull_meV_per_atom": 0, "magnetic_order": "none"}, "notes_on_the_results": {"notes": ["If it's really a metal, free electrons largely hide the infrared lines.", "A separate calculation of its harmonic spectrum, by frozen waves, found no imaginary mode at its own wavevectors."]}, "run_times": {"this_property": ["r²SCAN relaxation in a fixed cell, 5 runs (12 atoms, 675 k-points): from 11 s (3 steps) to 22 s (1 step) on 16 vCPUs, summing to 83 s.", "r²SCAN DFPT Γ-point phonons with their ground state, 3 runs (12 atoms, 675 k-points): 17 to 21 min each on 16 vCPUs, summing to 57 min.", "Together these used 16 vCPU-hours."]}}